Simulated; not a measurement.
{"formula": "KLaCdBr6", "space_group": "P-31c", "property": "electric field gradients and quadrupole couplings", "method": {"name": "r²SCAN+rVV10", "program": "dft", "known_error": "In our tests on 74 crystals, 83 quadrupole couplings of various elements lay typically 10% from the measured ones, and within 25% four times in five, though small ones can be far off."}, "notes": ["The gradients are for atoms at rest. Vzz is the tensor's principal value of largest size. A coupling is the size of eQVzz/h, for the isotope's tabulated quadrupole moment Q (Stone, IAEA, INDC(NDS)-0833, 2021).", "The remaining notes are on the crystal's structure and ground state.", "The gap of a halide in r²SCAN+rVV10 is typically 25 to 35% too narrow, by our tests."], "caution": "Some of these results are doubtful; see the notes after them.", "structure": {"cell": {"a": 7.365, "c": 13.72}, "sites": [["K", "2b", 0, 0, 0], ["La", "2c", "1/3", "2/3", 0.25], ["Cd", "2d", "2/3", "1/3", 0.25], ["Br", "12i", 0.0171, 0.374, 0.6302]], "relaxed_in": "r²SCAN+rVV10", "starting_structure": "a calculated one from the Alexandria database"}, "values": {"sites": {"K": {"Vzz_1e21_V_per_m2": 0.021, "asymmetry": 0.0, "isotope": "39K", "quadrupole_coupling_size_MHz": 0.03, "highest_NQR_line_MHz": 0.015}, "La": {"Vzz_1e21_V_per_m2": 1.98, "asymmetry": 0.0, "isotope": "139La", "quadrupole_coupling_size_MHz": 9.87, "highest_NQR_line_MHz": 2.11}, "Cd": {"Vzz_1e21_V_per_m2": -0.69, "asymmetry": 0.0}, "Br": {"Vzz_1e21_V_per_m2": 11.2, "asymmetry": 0.97, "Vzz_axis": "towards a neighbouring Cd", "isotope": "79Br", "quadrupole_coupling_size_MHz": 83.9, "highest_NQR_line_MHz": 48.0}}}, "ground_state": {"method": "r²SCAN+rVV10", "program": "dft", "energy_above_hull_meV_per_atom": 71, "magnetic_order": "none"}, "notes_on_the_results": {"notes": ["By Löwdin's projections, Br's p orbital along the axis of Vzz holds 1.82 electrons, and the two across it 1.86 each on average. These counts move charge from anions to cations, so they compare only between sites with like neighbours, and to about 0.03 electron. In our tests an imbalance of under 0.2 electron followed the gradient poorly.", "Where the asymmetry is near 1, Vzz's sign and axis say little."]}, "run_times": {"this_property": ["r²SCAN+rVV10 single point with electric field gradients (18 atoms, 75 k-points): 13 s on 16 vCPUs (Intel Xeon).", "r²SCAN+rVV10 single point (18 atoms, 75 k-points): 14 s on 16 vCPUs (Intel Xeon).", "Together these used 7.2 vCPU-minutes."]}}